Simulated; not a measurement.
{"material": "amorphous Si₆₆Mg₃₄ oxide", "family": "silicate glasses and oxynitrides", "design": {"base": "Si", "second": "Mg", "second_percent": 34, "third": null, "third_percent": 0, "fourth": null, "fourth_percent": 0, "nitrogen": 0}, "nominal_atomic_percent": {"Mg": 12.78, "O": 62.41, "Si": 24.81}, "method": "One cell of this glass, which learned potentials quenched from the melt and DFT then relaxed. One cell's values scatter about the glass's. Springs kept the hot anions from pairing. So fast a quench leaves more disorder than a real glass has, and the composition may really crystallise or unmix. VASP then calculated the cells in r²SCAN+rVV10 at one k-point, without spin. A learned potential proposes how the ions follow a strain or a field, and directions in which it slides are pinned. That can leave one cell's modulus a fifth too high. The moduli are Voigt's averages, an upper bound. Neighbours are counted within 1.32 times the cation's usual distance to its three nearest anions, and their means are over the cations. The mean bond length averages each kind of bond's median. The formation energy is from the elements' crystals and molecules, with no correction. The electrons' responses are plain r²SCAN's. The spectrum is of independent electrons on a finer mesh, with the empty bands raised by HSE06's shift. Tauc's line is fitted where α is 30,000 to 200,000 per cm, and no gap is given where it ends well below the cells' lowest transitions. The index is at 633 nm, from ε∞ in a finite field, with that spectrum's dispersion.", "check_against_measurements": {"summary": "Against measurements on dense films and bulk glasses of oxides and oxynitrides, this method's mean error, and its root-mean-square error in a change, were: density 1% low and 5% (45 cases); Young's modulus 18% low and 21% (29 cases); index 1% high and 3% (34 cases); dielectric constant κ 3% low and 37% (76 cases); Tauc gap 13% low and 23% (31 cases, and 1 with no value). Over amorphous materials of all sorts, they were 1% high and 2% for 50 bond lengths, and 1% high and 13% for 53 coordination numbers. No formation energy or thermal conductivity was compared.", "properties": {"density": {"bar": "met", "least_change_taken_as_resolved": "12%"}, "Young's modulus": {"bar": "missed, with an error in a change of 21% (23% among films), against a bar of 11% and 64% for predicting no change", "least_change_taken_as_resolved": "26%"}, "refractive index": {"bar": "missed, with an error in a change of 4.1% among films, against a bar of 3.5% and 19% for predicting no change", "least_change_taken_as_resolved": "7%"}, "dielectric constant κ": {"bar": "missed, with an error in a change of 37% (45% among films), against a bar of 15% and 90% for predicting no change", "least_change_taken_as_resolved": "45%"}, "Tauc gap": {"bar": "missed, with an error in a change of 23%, against a bar of 9% and 39% for predicting no change", "least_change_taken_as_resolved": "26%"}, "mean bond length": {"bar": "missed, with an error in a change of 2.7% among films, against a bar of 2% and 22% for predicting no change", "least_change_taken_as_resolved": "4%"}, "mean coordination number": {"bar": "missed, with an error in a change of 13% (15% among films), against a bar of 10% and 69% for predicting no change", "least_change_taken_as_resolved": "17%"}}}, "atoms_in_the_cell": {"Mg": 13, "O": 63, "Si": 25}, "density_g_per_cm3": 2.556, "youngs_modulus_gpa": 86.648, "mean_coordination": 4.342, "mean_bond_length_angstrom": 1.783, "formation_energy_ev_per_atom": -2.953, "static_dielectric_constant": 5.214, "refractive_index": 1.541, "tauc_gap_ev": 6.179, "bulk_modulus_gpa": 62.625, "shear_modulus_gpa": 34.13, "electronic_dielectric_constant": 2.345, "hse06_gap_between_levels_at_gamma_ev": 5.693, "failures": [], "structure_from_the_learned_potential": {"cubic_cell_side_angstrom": 10.975, "positions_angstrom": {"Mg": [[0.344, 10.559, 8.265], [4.248, 2.92, 10.306], [2.37, 9.827, 2.968], [9.388, 1.343, 2.149], [5.013, 2.524, 4.964], [0.937, 2.593, 3.069], [9.874, 4.94, 6.991], [6.44, 0.82, 2.145], [2.5, 0.97, 8.506], [2.208, 7.036, 2.99], [4.06, 4.604, 2.512], [1.383, 4.447, 8.233], [5.799, 5.79, 0.637]], "O": [[0.421, 1.628, 1.436], [8.33, 1.548, 5.457], [8.755, 4.238, 5.646], [0.601, 5.973, 7.192], [9.816, 9.739, 9.113], [1.476, 10.24, 4.644], [6.407, 5.66, 6.77], [1.079, 1.078, 7.029], [5.142, 3.846, 8.36], [10.495, 5.08, 1.21], [2.826, 2.845, 2.547], [7.754, 9.415, 10.867], [7.684, 2.272, 1.608], [5.622, 10.568, 0.667], [9.431, 8.24, 3.203], [10.581, 2.977, 10.385], [2.836, 7.139, 10.688], [1.339, 4.994, 10.294], [2.254, 10.018, 7.989], [5.752, 4.056, 1.679], [4.058, 4.259, 4.476], [10.187, 5.806, 3.695], [0.06, 3.398, 7.099], [4.679, 1.791, 0.918], [10.048, 3.227, 3.025], [2.405, 7.864, 6.5], [4.875, 1.283, 3.441], [8.545, 6.499, 7.922], [9.531, 0.545, 0.104], [2.749, 3.052, 8.802], [5.082, 6.38, 2.442], [6.515, 3.067, 6.355], [4.002, 8.155, 8.568], [10.57, 10.589, 2.897], [8.436, 6.998, 5.378], [9.849, 5.278, 9.604], [5.396, 7.984, 10.791], [1.638, 3.269, 5.079], [3.019, 4.636, 6.877], [6.886, 3.201, 3.935], [1.022, 8.434, 2.455], [8.124, 4.877, 2.305], [3.981, 0.96, 9.782], [3.115, 0.222, 1.702], [3.403, 9.664, 10.753], [10.119, 9.066, 0.745], [5.746, 8.055, 4.574], [2.374, 5.546, 1.801], [9.611, 10.332, 5.267], [0.026, 7.648, 5.273], [6.843, 10.346, 5.456], [7.981, 0.218, 3.229], [3.953, 2.142, 6.578], [6.715, 8.24, 6.957], [6.343, 8.631, 2.136], [4.456, 9.537, 6.398], [0.057, 1.502, 4.714], [0.92, 0.76, 9.788], [7.763, 4.167, 8.497], [3.997, 4.806, 10.889], [3.669, 8.418, 3.047], [1.992, 5.95, 4.841], [7.3, 5.953, 10.417]], "Si": [[3.772, 3.328, 7.587], [0.025, 10.821, 4.508], [1.229, 6.895, 6.051], [7.812, 3.056, 5.288], [3.247, 8.964, 7.356], [8.17, 0.058, 4.814], [2.636, 5.614, 0.214], [5.898, 9.079, 5.823], [9.706, 4.714, 2.598], [10.768, 4.531, 10.716], [10.973, 1.438, 10.885], [7.12, 3.589, 2.319], [2.704, 4.505, 5.259], [6.349, 9.096, 0.588], [9.306, 9.92, 10.587], [5.187, 7.856, 3.051], [9.707, 7.189, 4.392], [0.656, 2.286, 6.094], [3.873, 8.261, 10.165], [8.272, 5.55, 9.28], [3.799, 1.627, 2.286], [6.491, 4.213, 7.501], [10.53, 9.038, 2.285], [7.505, 6.875, 6.704], [4.081, 0.149, 0.202]]}}, "structure_relaxed_by_dft": {"cubic_cell_side_angstrom": 10.959, "positions_angstrom": {"Mg": [[0.343, 10.535, 8.245], [4.251, 2.923, 10.282], [2.37, 9.816, 2.952], [9.381, 1.348, 2.149], [5.006, 2.509, 4.957], [0.936, 2.602, 3.066], [9.863, 4.947, 6.983], [6.439, 0.821, 2.136], [2.491, 0.97, 8.49], [2.211, 7.028, 2.989], [4.055, 4.599, 2.517], [1.374, 4.453, 8.233], [5.791, 5.777, 0.638]], "O": [[0.423, 1.629, 1.44], [8.331, 1.548, 5.453], [8.74, 4.246, 5.643], [0.603, 5.975, 7.187], [9.788, 9.719, 9.077], [1.49, 10.229, 4.632], [6.392, 5.65, 6.769], [1.069, 1.074, 7.02], [5.128, 3.837, 8.357], [10.469, 5.069, 1.211], [2.822, 2.846, 2.538], [7.739, 9.397, 10.847], [7.682, 2.272, 1.601], [5.612, 10.547, 0.664], [9.407, 8.231, 3.189], [10.559, 2.961, 10.373], [2.811, 7.131, 10.676], [1.34, 4.974, 10.29], [2.248, 10.0, 7.982], [5.733, 4.04, 1.678], [4.06, 4.252, 4.472], [10.179, 5.802, 3.696], [0.064, 3.406, 7.088], [4.681, 1.786, 0.909], [10.021, 3.219, 3.03], [2.414, 7.859, 6.467], [4.874, 1.274, 3.431], [8.54, 6.479, 7.907], [9.517, 0.535, 0.104], [2.731, 3.052, 8.799], [5.076, 6.365, 2.442], [6.506, 3.059, 6.351], [3.989, 8.127, 8.55], [10.559, 10.571, 2.887], [8.414, 6.993, 5.364], [9.848, 5.258, 9.578], [5.378, 7.962, 10.78], [1.632, 3.275, 5.066], [3.011, 4.641, 6.872], [6.875, 3.181, 3.93], [1.023, 8.417, 2.449], [8.101, 4.881, 2.318], [3.98, 0.967, 9.752], [3.108, 0.224, 1.688], [3.397, 9.652, 10.73], [10.104, 9.043, 0.729], [5.734, 8.038, 4.58], [2.367, 5.531, 1.809], [9.607, 10.316, 5.262], [0.02, 7.652, 5.266], [6.839, 10.33, 5.446], [7.981, 0.222, 3.219], [3.932, 2.147, 6.563], [6.711, 8.233, 6.965], [6.336, 8.619, 2.139], [4.459, 9.537, 6.404], [0.065, 1.502, 4.699], [0.926, 0.744, 9.777], [7.747, 4.157, 8.504], [3.995, 4.806, 10.869], [3.669, 8.412, 3.036], [1.985, 5.947, 4.83], [7.308, 5.962, 10.422]], "Si": [[3.755, 3.327, 7.583], [0.034, 10.806, 4.499], [1.225, 6.895, 6.04], [7.804, 3.053, 5.284], [3.243, 8.951, 7.34], [8.165, 0.057, 4.807], [2.629, 5.605, 0.22], [5.895, 9.068, 5.826], [9.686, 4.711, 2.604], [10.752, 4.515, 10.705], [10.958, 1.424, 10.871], [7.108, 3.585, 2.317], [2.703, 4.507, 5.252], [6.338, 9.074, 0.586], [9.289, 9.899, 10.557], [5.184, 7.842, 3.054], [9.687, 7.186, 4.383], [0.654, 2.286, 6.082], [3.857, 8.243, 10.148], [8.267, 5.543, 9.276], [3.797, 1.626, 2.278], [6.48, 4.201, 7.501], [10.512, 9.022, 2.271], [7.492, 6.865, 6.697], [4.078, 0.152, 0.191]]}}, "run_times": ["melt and quench on the learned potential PET-MAD-S 1.6 (with VASP's single points, to correct its pressure), 6 runs (99 to 101 atoms): 6,175 to 10,473 s each on 4 vCPUs (AMD EPYC).", "r²SCAN+rVV10 relaxation in VASP, 6 runs (99 to 101 atoms): 248 to 374 s each on 16 vCPUs (AMD EPYC, Intel Xeon).", "r²SCAN response to a field in VASP, 4 runs (101 atoms): 631 to 1,437 s each on 16 vCPUs (AMD EPYC, Intel Xeon).", "r²SCAN response to a field in VASP (again, by damped steps, as the Born charges had missed their sum rule), 2 runs (101 atoms): 1,213 to 1,295 s each on 16 vCPUs (AMD EPYC).", "r²SCAN+rVV10 force constants in VASP, 4 runs (101 atoms): 391 to 646 s each on 16 vCPUs (AMD EPYC, Intel Xeon).", "r²SCAN+rVV10 elastic constants in VASP, 5 runs (99 to 101 atoms): 502 to 1,033 s each on 16 vCPUs (AMD EPYC, Intel Xeon).", "HSE06 levels in VASP, 4 runs (101 atoms): 120 to 162 s each on 16 vCPUs (AMD EPYC).", "r²SCAN optical spectrum in VASP, 4 runs (101 atoms): 296 to 550 s each on 16 vCPUs (AMD EPYC).", "r²SCAN+rVV10 elastic constants in VASP, with no result: 923 s on 16 vCPUs (AMD EPYC)."]}